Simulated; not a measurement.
{"formula": "LaAtCl2", "space_group": "P2_1/m", "property": "relaxed structure and formation energy", "method": {"name": "r²SCAN+rVV10", "program": "our DFT code", "known_error": "On compounds with a large volume per atom in our tests, it missed measured formation enthalpies by 0.06 eV per atom and volumes by 1.7% on average."}, "notes": ["A learned potential took the relaxation's first steps, and DFT finished it. No distortion of lower symmetry was looked for, except any that an order of spins or orbitals brings, so the crystal may be unstable against one.", "The values with spin–orbit coupling rest on a further run, with no atom moved. All the others leave it out. In our tests on six compounds, our DFT code and VASP differed by 0.01 eV per atom on average in the coupling's effect on the formation energy.", "The hull is built from a list of measured and predicted phases of these elements, in the same method. Most of those were relaxed by a learned potential and then loosely by DFT, which in a few left the potential's cell as it was.", "A label such as Cl1 counts that element's sites, in the structure's order.", "Our list of phases has no other structure of this formula, so none was compared.", "Nearly all the compounds of At from which the hull is built are copies of like elements' compounds, so a missing competing phase is likelier than usual.", "Spin–orbit coupling, left out unless a result names it, is strong in At. In our r²SCAN tests it raised four astatides' formation energies by 0.2 eV per At atom, lowered KAtF₄'s by as much, and narrowed the astatides' gaps by up to 0.9 eV.", "Astatine has no stable isotope, so this crystal is radioactive.", "The gap of a halide in r²SCAN+rVV10 is typically 25 to 35% too narrow, by our tests.", "With spin–orbit coupling a gap in r²SCAN+rVV10 is usually too narrow, so it needn't be nearer the real one than the gap without."], "structure": {"cell": {"a": 7.256, "b": 4.503, "c": 8.035, "beta": 112.88}, "sites": [["La", "2e", 0.1772, 0.25, 0.3427], ["At", "2e", 0.74, 0.25, 0.9385], ["Cl", "2e", 0.0908, 0.25, 0.6724], ["Cl", "2e", 0.6094, 0.25, 0.4209]], "relaxed_in": "r²SCAN+rVV10", "before_relaxation": {"source": "a guess, made by putting other elements into another crystal's structure, with its cell estimated from like compounds, by learned potentials and a fit to DFT's volumes", "space_group": "P2_1/m", "cell": {"a": 7.388, "b": 4.471, "c": 8.203, "beta": 112.74}, "sites": [["La", "2e", 0.1843, 0.25, 0.3562], ["At", "2e", 0.7394, 0.25, 0.932], ["Cl", "2e", 0.0852, 0.25, 0.6744], ["Cl", "2e", 0.6064, 0.25, 0.4167]]}}, "values": {"formation_energy_eV_per_atom": -2.418, "energy_above_hull_meV_per_atom": 0, "band_gap_eV": 2.7, "gap_is_direct": true, "least_direct_gap_eV": 2.7, "density_g_per_cm3": 5.76, "volume_Å3_per_atom": 30.24, "magnetic_order": "none", "formation_energy_with_spin_orbit_eV_per_atom": -2.369, "band_gap_with_spin_orbit_eV": 2.03, "least_direct_gap_with_spin_orbit_eV": 2.03, "dimensions_of_bonding": 3, "is_polar": false, "nearest_neighbours_Å": {"La–Cl": 2.95, "La–At": 3.41}, "neighbours": {"La": "6 Cl (4 at 2.95 and 2 at 2.96 Å) and 3 At (2 at 3.41 and 1 at 3.55 Å)", "At": "3 La (2 at 3.41 and 1 at 3.55 Å)", "Cl1": "3 La at 2.95 Å", "Cl2": "3 La (1 at 2.95 and 2 at 2.96 Å)"}, "lowest_mixture_of_other_formulas": [{"formula": "LaCl3", "space_group": "P6_3/m", "share_of_atoms": 0.667, "formation_energy_eV_per_atom": -2.871, "structure_is_from": "the Materials Project"}, {"formula": "LaAt3", "space_group": "Cmcm", "share_of_atoms": 0.333, "formation_energy_eV_per_atom": -1.492, "structure_is_by_analogy": true}], "energy_above_that_mixture_meV_per_atom": -6}, "notes_on_the_results": {"notes": ["Through its 6 Cl, La shares edges with 6 La. That count leaves out At.", "The formation energy is relative to double hcp La, solid At₂ (a calculated form, as the solid has never been made) and Cl₂ molecules.", "The relaxed crystal is itself among the listed phases, one built by analogy with a form of LaICl₂.", "No moments survive from a start with parallel spins.", "The band gap is direct, at Γ."]}, "run_times": {"relaxation_and_ground_state": ["The learned potential PET-MAD, first guess at the structure, which DFT may not use (8 atoms): 11 s on 4 vCPUs (AMD EPYC).", "Our DFT code, r²SCAN+rVV10 single point, 3 runs (8 atoms): from 24 s (32 k-points) to 61 s (36 k-points, spin-polarised) on 4 vCPUs (Intel Xeon), summing to 2.2 min.", "Our DFT code, r²SCAN+rVV10 relaxation (8 atoms, 36 k-points, 14 steps): 4.0 min on 4 vCPUs (Intel Xeon).", "Our DFT code, r²SCAN+rVV10 single point with band energies (8 atoms, 40 k-points, bands at 100 k-points): 13 s on 16 vCPUs (Intel Xeon).", "Our DFT code, r²SCAN+rVV10 single point with band energies (8 atoms, 40 k-points, bands at 11 k-points): 27 s on 4 vCPUs (Intel Xeon).", "Our DFT code, r²SCAN+rVV10+SOC single point with band energies, 2 runs (8 atoms, 32 k-points): 41 s (bands at 12 k-points) and 2.8 min (with a search for the band edges over many further k-points) on 16 vCPUs (Intel Xeon).", "Together these used 86 vCPU-minutes."]}}